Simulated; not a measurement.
{"formula": "SrSbO2Cl", "space_group": "Cmcm", "property": "spin–orbit splittings at the band edges", "method": {"name": "r²SCAN with spin–orbit coupling", "program": "dft", "known_error": "In our tests on 11 semiconductors with no atom heavier than tellurium, r²SCAN's split-off energies were typically 5% under the measured ones (in Carrier and Wei, arXiv:cond-mat/0403409), while its gaps are usually too narrow, and its spin splittings have had only one test against measurement (Sakano et al., arXiv:1205.3005)."}, "notes": ["The bands, and so the gap, were made self-consistent with spin–orbit coupling, with no atom moved.", "The crystal has an inversion, which with time reversal keeps every level twofold, so no band's spins are split.", "Coordinates of k are in the reciprocal axes of the conventional cell.", "The remaining notes are on the crystal's structure and ground state.", "The gap in r²SCAN is typically 20 to 30% too narrow, by our tests."], "values": {"r²SCAN_gap_without_the_coupling_eV": 3.6, "r²SCAN_gap_with_the_coupling_eV": 3.57, "valence_top_at": "near k = (0.5, 0.42, 0)", "conduction_bottom_at": "near k = (0.33, 0, 0)", "valence_spin_splitting_meV": 0, "valence_spin_splitting_coefficient_α_eV_Å": 0, "conduction_spin_splitting_meV": 0, "conduction_spin_splitting_coefficient_α_eV_Å": 0}, "structure": {"cell": {"a": 5.672, "b": 12.153, "c": 5.459}, "sites": [["Sr", "4c", 0, 0.1216, 0.25], ["Sb", "4c", 0, 0.4248, 0.25], ["O", "8e", 0.2753, 0, 0], ["Cl", "4c", 0, 0.7563, 0.25]], "relaxed_in": "r²SCAN", "starting_structure": "a calculated one, made by putting other elements into a structure from the Materials Project or the Crystallography Open Database and relaxing it with the learned potential PET-OMat"}, "ground_state": {"method": "r²SCAN", "program": "dft", "energy_above_hull_meV_per_atom": 0, "magnetic_order": "none"}, "notes_on_the_results": {"notes": ["Without the coupling, neither edge is a threefold level that lies clear of the other bands, so no split-off energy is given."]}, "run_times": {"this_property": ["r²SCAN+SOC single point with band energies (10 atoms, 48 k-points, with a search for the band edges over many further k-points): 10 s on 16 vCPUs (AMD EPYC)."]}}